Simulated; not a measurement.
{"formula": "RhPS4", "space_group": "P-1", "property": "electronic permittivity and Born charges", "method": {"name": "HSE06 perturbation theory, with the ions held, on the structure from r²SCAN+rVV10", "program": "dft", "known_error": "In our tests of HSE06 on 19 crystals without moments, the electronic permittivity was typically 2% from the measured one, and at worst 35% too low."}, "notes": ["The indices and the reflectance, at normal incidence, hold well below the gap and above the vibrations, and the polarisability is by Clausius and Mossotti's relation. A single permittivity is a mean over directions, and the single index and the reflectance follow from the mean electronic permittivity. The principal indices are listed lowest first, and the birefringence is their spread.", "Tensors have x along a and y in the plane of a and b, and a Born tensor is that of the atom at its site's listed position, with a row for each direction of the field. An element's sites are numbered in the structure's order.", "The structure's stability wasn't tested in HSE06.", "The remaining notes are on the crystal's structure and ground state.", "The gap in r²SCAN+rVV10 is typically 20 to 30% too narrow, by our tests."], "caution": "Some of these results are doubtful; see the notes after them.", "values": {"electronic_permittivity": 6.33, "refractive_index": 2.52, "principal_refractive_indices": [2.001, 2.443, 3.005], "birefringence": 1.004, "reflectance_below_the_gap": 0.186, "electronic_polarisability_Å3_per_formula_unit": 19.7, "electronic_permittivity_tensor": [[9.02, 0.11, 0.07], [0.11, 4.86, 0.98], [0.07, 0.98, 5.11]], "born_charges_e": [{"site": "Rh", "mean": 0.96, "tensor": [[1.76, -0.3, 0.29], [-0.1, 0.45, 0.77], [0.14, 0.84, 0.65]]}, {"site": "P", "mean": 2.6, "tensor": [[5.04, 0.52, -0.44], [0.48, 1.29, 0.6], [-0.38, 0.59, 1.47]]}, {"site": "S1", "mean": -1.07, "tensor": [[-2.06, -0.31, -0.16], [-0.28, -0.1, -0.46], [0.01, -0.14, -1.07]]}, {"site": "S2", "mean": -0.73, "tensor": [[-1.39, 0.34, 0.31], [0.03, -0.56, -0.15], [-0.01, -0.53, -0.24]]}, {"site": "S3", "mean": -1.06, "tensor": [[-1.98, 0.11, 0.37], [-0.11, -1.0, -0.25], [0.25, -0.57, -0.21]]}, {"site": "S4", "mean": -0.69, "tensor": [[-1.38, -0.37, -0.37], [-0.02, -0.08, -0.51], [-0.01, -0.19, -0.61]]}]}, "structure": {"cell": {"a": 5.853, "b": 6.547, "c": 6.853, "alpha": 94.74, "beta": 100.21, "gamma": 89.03}, "sites": [["Rh", "2i", 0.2281, 0.3879, 0.3859], ["P", "2i", 0.2944, 0.7308, 0.7339], ["S", "2i", 0.0581, 0.7283, 0.912], ["S", "2i", 0.0698, 0.7214, 0.457], ["S", "2i", 0.4329, 0.0853, 0.2534], ["S", "2i", 0.4613, 0.4455, 0.711]], "relaxed_in": "r²SCAN+rVV10", "starting_structure": "a calculated one from the Open Quantum Materials Database"}, "ground_state": {"method": "r²SCAN+rVV10", "program": "dft", "energy_above_hull_meV_per_atom": 81, "magnetic_order": "none"}, "notes_on_the_results": {"notes": ["Where the gap without exact exchange is narrow or closed, as it is here, HSE06's electronic permittivity can be far off.", "The remaining notes are on the crystal's structure and ground state.", "The crystal lies 81 meV per atom above another structure of this formula, one from our own calculations in space group C2/m."]}, "run_times": {"this_property": ["HSE06 single point (12 atoms, 36 k-points): 10 s on 16 vCPUs (AMD EPYC).", "HSE06 DFPT permittivity and Born charges with their ground state (12 atoms, 36 k-points, further k-points of its own for the field's response): 87 s on 32 vCPUs (Intel Xeon).", "Together these used 49 vCPU-minutes."]}}